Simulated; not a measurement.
{"formula": "BaLaCrTiO6", "space_group": "Pmma", "property": "orbital make-up of the electronic states", "method": {"name": "r²SCAN+U (U = 1 eV on Cr and 1.4 eV on Ti), with Löwdin's projections of the states", "program": "our DFT code", "known_error": "In our tests on eleven compounds of Cr to Ni, VASP's U, which acts on other orbitals than our DFT code's, gave the d states 1 to 9 points more of the valence edge, in one made the lowest empty state another band's, and moved the d states' centre up by up to 0.4 eV and the anion's p down by up to 0.6 in the five where those were compared, while another choice of orbitals often changes a share by 10 to 60% of itself."}, "notes": ["Our DFT code projects the states on free atoms' orbitals, made orthogonal by Löwdin's method, and our own script averages over energy, so counts and shares are approximate.", "A shell's centre is the mean energy of the middle 80% of its filled states, over all its element's atoms, and its marks are the means around their 10% and 90% points. Its count includes its share of the bonds, so a formally empty shell has one too.", "What a shell has below the lowest energy that is counted, as in the 2s bands of N, O and F, is left out, so its count can be short.", "Energies are from the valence-band top, and states are counted down to −12 eV, or −17 for Ba 5p. A shell may have gaps between its marks, so its centre is a mean and needn't be a level. Weight in a distant band can pull a mark far out, and the centre too.", "The U lowers the filled states of the shell that it acts on and raises the empty ones, so these figures depend on its size.", "The shares of the highest filled and the lowest empty state are means over any states that are degenerate with them. Those within 0.3 eV can differ, since a flatter band nearby can outweigh that state.", "The rest of the states lies in shells that aren't named, such as most elements' outer s, or in no orbital, as between the atoms. Most metals' empty p shells aren't projected on, so their neighbours' counts and shares take in part of that weight.", "The empty d shell of Ba is projected on for the shares, and not for the counts.", "The d shells of Ba and La are wide enough to take in part of the neighbours' states, so their weight in the filled states can be too high.", "The f shell of La is empty in the free atom, so its count is mixed in from other states, and its weight in the filled states depends much on the projection.", "These states are calculated without spin–orbit coupling, which would split Ba 5p.", "The remaining notes are on the crystal's structure and ground state.", "In our tests on oxides, the gap in r²SCAN with a U missed measured ones by 0.5 eV on average, and was about as often too wide as too narrow.", "r²SCAN+U can choose the wrong magnetic order, or give one to a crystal that really has none."], "values": {"filled_shells": {"Ba 5p": {"electrons_per_atom": 5.9, "centre_eV": -11.21, "lower_mark_eV": -11.6, "upper_mark_eV": -9.0}, "La 5d": {"electrons_per_atom": 1.1, "centre_eV": -3.65, "lower_mark_eV": -5.3, "upper_mark_eV": -1.2}, "La 4f": {"electrons_per_atom": 0.2, "centre_eV": -2.59, "lower_mark_eV": -4.7, "upper_mark_eV": -0.7}, "Cr 3d": {"electrons_per_atom": 4.1, "centre_eV": -2.46, "lower_mark_eV": -5.0, "upper_mark_eV": -0.2}, "Ti 3d": {"electrons_per_atom": 1.9, "centre_eV": -4.22, "lower_mark_eV": -5.4, "upper_mark_eV": -2.6}, "O 2p": {"electrons_per_atom": 5.0, "centre_eV": -3.27, "lower_mark_eV": -5.1, "upper_mark_eV": -1.6}}, "shares_within_0.3_eV_of_the_valence_band_top_percent": {"Cr 3d": 59, "O 2p": 34, "La 5d": 3, "La 4f": 1, "the rest": 2}, "shares_within_0.3_eV_of_the_conduction_band_bottom_percent": {"Ti 3d": 90, "O 2p": 5, "Ba 5d": 2, "Cr 3d": 1, "La 5d": 1, "the rest": 1}, "shares_of_the_highest_filled_state_percent": {"Cr 3d": 58, "O 2p": 36, "La 5d": 3, "La 4f": 2, "the rest": 2}, "shares_of_the_lowest_empty_state_percent": {"Ti 3d": 90, "O 2p": 5, "Ba 5d": 3, "Cr 3d": 1, "La 5d": 1}}, "structure": {"cell": {"a": 5.591, "b": 3.937, "c": 22.189}, "sites": [["Ba", "2e", 0.25, 0, 0.064], ["Ba", "2e", 0.25, 0, 0.8072], ["La", "2e", 0.25, 0, 0.3188], ["La", "2e", 0.25, 0, 0.5617], ["Cr", "2f", 0.25, 0.5, 0.4392], ["Cr", "2f", 0.25, 0.5, 0.6831], ["Ti", "2f", 0.25, 0.5, 0.1929], ["Ti", "2f", 0.25, 0.5, 0.9357], ["O", "2b", 0, 0.5, 0], ["O", "2d", 0, 0.5, 0.5], ["O", "2e", 0.25, 0, 0.1953], ["O", "2e", 0.25, 0, 0.4382], ["O", "2e", 0.25, 0, 0.6783], ["O", "2e", 0.25, 0, 0.9357], ["O", "4j", 0.0001, 0.5, 0.3778], ["O", "4j", 0.0006, 0.5, 0.8717], ["O", "4j", 0.0134, 0.5, 0.2566]], "relaxed_in": "r²SCAN+U (U = 1 eV on Cr and 1.4 eV on Ti)", "starting_structure": "a calculated one from the Materials Project"}, "ground_state": {"method": "r²SCAN+U", "program": "our DFT code", "energy_above_hull_meV_per_atom": 22, "magnetic_order": "antiferromagnetic"}, "notes_on_the_results": {"notes": ["The highest energy at which Ba 5p holds most of the states is −10.80 eV, and the next band begins 4.55 eV above that."]}, "run_times": {"this_property": ["Our DFT code, r²SCAN+U single point with density of states, 2 runs (80 atoms, 80 k-points, 490-point k-mesh for the density of states, spin-polarised): 31 min each on 32 vCPUs (Intel Xeon).", "Of these, the runs added for the analysis of the shells (methods run: r²SCAN+U) used 17 vCPU-hours.", "Of these, the runs added for the analysis of the band edges (methods run: r²SCAN+U) used 16 vCPU-hours.", "A calculation may also rest on runs that weren't added for it."]}}